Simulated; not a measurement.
{"formula": "La4Ce3TbN8", "space_group": "R-3m", "property": "magnetic ground state among collinear orders", "method": {"name": "r²SCAN", "program": "our DFT code", "known_error": "On compounds of Ce, Yb and the actinides in our tests, it told rightly whether a magnet has a net moment or is an antiferromagnet in 29 of 41, and gave moments to 30 of 43 that have no magnetic order. Its competing phases and elements may have used any of our builds. Put on one zero, their energies agreed within 0.13 meV per atom in nine of ten, but about one magnetic run in fifty ended in another state."}, "notes": ["The moments are spins alone, and a site's is that within a sphere whose radius is about 0.4 of its atom's shortest bond.", "The polarisation is averaged over about 0.1 eV.", "Tb is calculated as trivalent, with its 4f electrons held in the core, so their moment and levels are left out. Its PAW file is pslibrary's, regenerated with an added f projector that was set by agreement with VASP.", "r²SCAN leaves the 4f electron of trivalent Ce at the Fermi level, which can make an insulator a metal. A partly filled 4f shell has several states in r²SCAN, and a calculation can end in one that is up to 0.1 eV per atom above the lowest.", "r²SCAN can give a metal moments that are too large, or that the real one lacks, and can choose the wrong order.", "The moment on Ce is the spin alone, without the orbital moment, which opposes the spin and is usually larger."], "caution": "Some of these results are doubtful; see the notes after them.", "values": {"magnetic_order_without_the_4f_moments_of_Tb": "ferromagnetic", "kind_of_order_is_decided_in_this_method": false, "net_moment_without_the_4f_moments_of_Tb_μB_per_formula_unit": 1.62, "magnetisation_without_the_4f_moments_of_Tb_T": 0.069, "site_moments_without_the_4f_moments_of_Tb_μB": {"Ce": 0.45}, "spin_polarisation_at_fermi_level_percent_without_the_4f_moments_of_Tb": 63, "list_of_orders": [{"order": "parallel spins", "energy_meV_per_magnetic_atom": 0}, {"order": "spins opposed in none of the Ce–Ce pairs at 3.64 Å, none at 6.30 Å and all at 6.34 Å", "energy_meV_per_magnetic_atom": 0.0}, {"order": "spins opposed in 1/3 of the Ce–Ce pairs at 3.64 Å, 2/3 at 6.30 Å and 1/3 at 6.34 Å", "energy_meV_per_magnetic_atom": 7.5}, {"order": "spins opposed in 1/3 of the Ce–Ce pairs at 3.64 Å, 2/3 at 6.30 Å and 1/6 at 6.34 Å", "energy_meV_per_magnetic_atom": 9.5}]}, "structure": {"cell": {"a": 7.276, "c": 17.946}, "sites": [["La", "3a", 0, 0, 0], ["La", "9e", 0.5, 0, 0], ["Ce", "9d", 0.5, 0, 0.5], ["Tb", "3b", 0, 0, 0.5], ["N", "6c", 0, 0, 0.2438], ["N", "18h", 0.1667, 0.8333, 0.0894]], "relaxed_in": "r²SCAN", "starting_structure": "a calculated one from the Alexandria database"}, "ground_state": {"method": "r²SCAN", "program": "our DFT code", "energy_above_hull_meV_per_atom": 10}, "notes_on_the_results": {"notes": ["By their coarse meshes of k-points, the list's energies can be several meV off.", "The magnetic order is undecided, since the lowest states are too close to rank with confidence. One of them has opposed spins and no net moment, and the values are for another.", "No state is clearly lower than this one, of those found from nine collinear starts. The list's distances and energies, per Ce, are from rougher runs with fewer k-points, on the structure relaxed from parallel spins. With the full k-points, and relaxed only where that promised a gain, the best other state lies 0.2 meV per Ce lower. That is so slight that parallel spins are shown by convention. The list leaves out further states, from +14.5 up."]}}